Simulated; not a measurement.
{"formula": "Cu2CdI3Br", "space_group": "Cm", "property": "orbital make-up of the electronic states", "method": {"name": "r²SCAN+rVV10, with Löwdin's projections of the states", "program": "our DFT code", "known_error": "In our tests on 61 crystals, our DFT code and VASP agreed within 0.05 eV on a centre and 1 point on a share nine times in ten, but another choice of orbitals often changes a share by 10 to 60% of itself, and typically moves a centre by 0.1 eV, or by 0.3 for an early metal's d and 0.7 for a metal's p."}, "notes": ["Our DFT code projects the states on free atoms' orbitals, made orthogonal by Löwdin's method, and our own script averages over energy, so counts and shares are approximate.", "A shell's centre is the mean energy of the middle 80% of its filled states, over all its element's atoms, and its marks are the means around their 10% and 90% points. Its count includes its share of the bonds, so a formally empty shell has one too.", "In our tests against measurement (in arXiv:1505.05245 and arXiv:2007.11150), r²SCAN put the d states of Zn and Cd 1.6 to 3.2 eV too high.", "Energies are from the valence-band top, and states are counted down to −12 eV, or −17 for Cd 4d, I 5p and Br 4p. A shell may have gaps between its marks, so its centre is a mean and needn't be a level. Weight in a distant band can pull a mark far out, and the centre too.", "The shares of the highest filled and the lowest empty state are means over any states that are degenerate with them. Those within 0.3 eV can differ, since a flatter band nearby can outweigh that state.", "These states are calculated without spin–orbit coupling, which would split Br 4p and I 5p.", "The remaining notes are on the crystal's structure and ground state.", "r²SCAN binds monovalent Cu in halides too weakly against divalent Cu and the metal, by 0.3 to 0.5 eV for each Cu atom in our tests against measurement. So it makes the real CuCl, CuBr and CuI unstable, and halides with less Cu too stable.", "r²SCAN+rVV10 puts Cu's and Ag's filled d levels too high, so such a compound's gap is typically 1 to 2 eV too narrow, and can close.", "With spin–orbit coupling a gap in r²SCAN+rVV10 is usually too narrow, so it needn't be nearer the real one than the gap without."], "caution": "Some of these results are doubtful; see the notes after them.", "structure": {"cell": {"a": 8.473, "b": 8.412, "c": 6.073, "beta": 91.36}, "sites": [["Cu", "4b", 0, 0.2479, 0], ["Cd", "2a", 0.2438, 0, 0.4868], ["I", "2a", 0.5198, 0, 0.2447], ["I", "4b", 0.2461, 0.2688, 0.756], ["Br", "2a", 0.991, 0, 0.2237]], "relaxed_in": "r²SCAN+rVV10", "starting_structure": "a calculated one from the Open Quantum Materials Database"}, "values": {"filled_shells": {"Cu 3d": {"electrons_per_atom": 9.9, "centre_eV": -1.18, "lower_mark_eV": -3.0, "upper_mark_eV": -0.4}, "Cd 4d": {"electrons_per_atom": 10.0, "centre_eV": -9.03, "lower_mark_eV": -9.1, "upper_mark_eV": -9.0}, "I 5p": {"electrons_per_atom": 5.5, "centre_eV": -3.2, "lower_mark_eV": -4.9, "upper_mark_eV": -0.9}, "Br 4p": {"electrons_per_atom": 5.6, "centre_eV": -3.84, "lower_mark_eV": -5.2, "upper_mark_eV": -1.6}}, "shares_within_0.3_eV_of_the_valence_band_top_percent": {"Cu 3d": 61, "I 5p": 31, "Br 4p": 5, "the rest": 2}, "shares_within_0.3_eV_of_the_conduction_band_bottom_percent": {"I 5p": 17, "Br 4p": 4, "Cu 3d": 3, "the rest": 76}, "shares_of_the_highest_filled_state_percent": {"Cu 3d": 55, "I 5p": 38, "Br 4p": 6, "the rest": 1}, "shares_of_the_lowest_empty_state_percent": {"I 5p": 13, "Br 4p": 4, "Cu 3d": 3, "the rest": 80}}, "ground_state": {"method": "r²SCAN+rVV10", "program": "our DFT code", "energy_above_hull_meV_per_atom": 57, "magnetic_order": "none"}, "notes_on_the_results": {"notes": ["The rest of the states lies in shells that aren't named, such as most elements' outer s, or in no orbital, as between the atoms. At the conduction-band bottom it is so large that the named shells are a poor description. Most metals' empty p shells aren't projected on, so their neighbours' counts and shares take in part of that weight."]}, "run_times": {"this_property": ["Our DFT code, r²SCAN+rVV10 single point with density of states (7 atoms, 100 k-points, 900-point k-mesh for the density of states): 47 s on 16 vCPUs (Intel Xeon)."]}}